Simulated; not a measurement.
{"formula": "Y3Ru", "space_group": "Cmcm", "property": "Mössbauer parameters", "of": {"nucleus": "99Ru"}, "method": {"name": "r²SCAN", "program": "dft", "known_error": "In our tests its isomer shifts missed 11 measured ones by 0.06 mm/s on average, of a range of 1.9."}, "notes": ["The parameters are for atoms at rest. Velocities are for the γ ray of 89.4 keV. The coupling is eQVzz, for the excited level's tabulated quadrupole moment Q of +231 mb (Stone, IAEA, INDC(NDS)-0833, 2021).", "The isomer shift is against Ru metal, from the density at the nucleus by a straight line that is fitted to the measured shifts of 11 sites. Four of those are complex ions, which we calculated in salts of our own choice. We haven't compared this nucleus's calculated couplings with measured ones."], "caution": "The crystal's structure or ground state is in some doubt; see the notes after the results.", "structure": {"cell": {"a": 3.927, "b": 11.978, "c": 9.16}, "sites": [["Y", "4c", 0, 0.0791, 0.25], ["Y", "8f", 0, 0.357, 0.0686], ["Ru", "4c", 0, 0.7424, 0.25]], "relaxed_in": "r²SCAN", "starting_structure": "a calculated one from the Alexandria database"}, "values": {"sites": {"Ru": {"isomer_shift_mm_per_s": 0.21, "quadrupole_coupling_mm_per_s": -0.39, "Vzz_1e21_V_per_m2": -5.07, "asymmetry": 0.45, "Vzz_axis": "along c"}}}, "ground_state": {"method": "r²SCAN", "program": "dft", "energy_above_hull_meV_per_atom": 26, "magnetic_order": "none"}, "notes_on_the_results": {"notes": ["By Löwdin's projections, Ru's d orbitals hold 7.63 electrons, and dxy + dx²−y² − (dxz + dyz)/2 − dz² is +0.01, with z along the axis of Vzz. These counts move charge from anions to cations, so they compare only between sites with like neighbours, and to about 0.03 electron. A positive imbalance makes Vzz more positive, but uneven p orbitals, which aren't counted, often outweigh it.", "The remaining notes are on the crystal's structure and ground state.", "The crystal lies 26 meV per atom above another structure of this formula, one from the Materials Project in space group Pnma."]}, "run_times": {"this_property": ["r²SCAN single point with electric field gradients, 2 runs (8 atoms): 11 s (1,800 k-points) and 13 s (864 k-points) on 16 vCPUs.", "r²SCAN single point (8 atoms, 432 k-points): 37 s on 4 vCPUs (Intel Xeon).", "Together these used 8.9 vCPU-minutes."]}}